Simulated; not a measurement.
{"material": "amorphous SiO₂/largely crystalline HfO₂ with an oxide layer of 50% B and 50% La", "family": "dipole layers between amorphous silica and largely crystalline hafnia", "design": {"dopant": "B", "codopant": "La", "share": 50}, "added_cations_1e14_per_cm2": {"B": 3.63, "La": 3.63}, "method": "Learned potentials made this structure. NEP89 quenched the two films, and PET-MAD relaxed them, and then, with every mass set to 25 u, melted the middle of the stack at 5000 K, held it at 3200 K for 4.5 ps, cooled it to 1400 K in 9 ps and then to 100 K, and relaxed it. r²SCAN at 500 eV (PAW, Γ point, dipole correction) then relaxed it for up to 12 steps, towards 0.12 eV/Å. Atoms tagged 0 stayed where the potentials put them, and those tagged 2 moved as one body. The undoped stacks' and crystalline oxides' values were calculated beforehand in the DFT code, with the same PAW files. A threshold shift is the vacuum step of a blank, which is the same stack with a layer of HfO₂, less this stack's.", "check_against_measurements": "This method missed its check: for six elements, differences between mean shifts were 0.32 V off, where 0.25 was allowed and predicting no change gives 0.44. That supports a large change's direction, and not its size. The other quantities are unchecked.", "limits": "There is no silicon channel, gate metal or fixed charge, and the layer was put at the interface by hand. The potentials have no explicit long-range electrostatics. PET-MAD's energies favour large dipoles more than r²SCAN's do, so it probably exaggerates differences between layers. The slab's free faces can set its gap. The melt's height is fixed by an assumed volume for each oxide, which the added thickness mostly repeats.", "note": "This is one small glass. Its step scatters from glass to glass by 0.6 to 1.2 V, depending on the layer, so only the mean of many is a prediction. A state's shares are as the DFT code divides it among the atoms, and another division would give other shares.", "zero_of_the_shifts": "The blank only adds HfO₂ to HfO₂, which should shift nothing, yet its vacuum step lies 0.26 ± 0.05 V from that of the stack with no layer, for an unknown cause. So the zero of these shifts is unsure by about that much, and those from the blank were mostly more negative than the measured ones.", "threshold_shift_of_all_cells_V": {"mean": -0.439, "standard_error": 0.071, "cells": 127, "mean_from_the_stack_with_no_layer": -0.179}, "r2SCAN": {"vacuum_step_hafnia_less_silica_eV": -0.3, "slab_gap_eV": 4.266, "highest_filled_state_shares": {"O": 0.95, "Si": 0.0, "Hf": 0.05, "La": 0.0, "B": 0.0}, "lowest_empty_state_shares": {"O": 0.48, "Si": 0.08, "Hf": 0.14, "La": 0.28, "B": 0.01}, "threshold_shift_V": -1.293, "largest_force_left_eV_per_angstrom": 0.16, "dopants": {"B": {"effective_coordination_number": 3.22, "oxygen_bond_angstrom": 1.396, "share_of_its_oxygens_on_Si": 0.0, "share_of_its_oxygens_on_Hf": 0.77}, "La": {"effective_coordination_number": 5.57, "oxygen_bond_angstrom": 2.447, "share_of_its_oxygens_on_Si": 0.05, "share_of_its_oxygens_on_Hf": 0.85}}, "Si_O_Si_bridges": 47, "oxygens_on_one_Si": 2, "O_O_bonds": 0}, "structure_from_the_learned_potentials": {"cell_angstrom": [10.5, 10.5, 29.0], "elements": "O O O Si O O Si O O Si Si Si O O Si Si O Si O Si O Si Si Si O O Si O Si O O O Si Si O O Si O O Si O O Si O O O O O O O O O O Si O Si Si O O Si O O O O O O O O Si O O O O O O O Hf Hf Hf Hf Hf Hf O Hf O Hf O O O O Hf O Hf O O O Hf O O Hf O O O O O O Hf Hf O O O O Hf Hf O O O O O O O O O O Hf O O O O O Hf Hf Hf Hf O Hf O Hf O O O O O Hf La O B O La O La O O B O O O La O O B B O O", "tags": "10010000100000111011110111110010001010000100001011110011000110000111010121122221211111121222112222112211111121212121211121222121221122221212122111111111111111111111", "positions_angstrom": [[1.331, 10.179, 12.625], [1.394, 6.51, 7.405], [8.62, 4.161, 5.148], [0.622, 6.367, 10.719], [8.257, 10.079, 8.687], [5.277, 7.773, 5.619], [3.845, 8.242, 6.187], [9.301, 0.424, 6.586], [4.958, 8.353, 10.126], [4.896, 7.31, 8.898], [1.675, 0.043, 8.773], [8.517, 4.153, 8.276], [9.757, 8.275, 7.319], [2.667, 0.768, 7.736], [8.41, 9.916, 10.371], [7.092, 2.26, 11.03], [5.72, 2.233, 11.938], [6.628, 7.547, 6.473], [4.388, 5.884, 9.542], [2.636, 0.137, 11.808], [4.046, 2.184, 9.889], [7.308, 7.645, 12.37], [4.367, 3.67, 6.19], [4.502, 8.198, 11.684], [9.928, 9.693, 10.956], [10.027, 5.453, 11.547], [8.469, 4.987, 11.215], [1.175, 7.745, 11.373], [2.022, 5.938, 6.022], [6.277, 7.185, 8.04], [5.747, 7.967, 12.645], [3.202, 4.806, 6.056], [3.911, 0.792, 6.726], [8.727, 9.536, 7.237], [6.538, 2.601, 9.524], [3.847, 7.892, 7.791], [0.358, 8.967, 12.113], [3.892, 2.138, 5.768], [4.679, 3.568, 7.78], [0.535, 7.675, 8.125], [0.061, 2.708, 6.316], [8.057, 3.449, 11.649], [7.195, 4.681, 5.818], [7.486, 8.92, 6.405], [1.434, 8.998, 8.369], [0.747, 5.16, 5.306], [7.686, 8.641, 11.103], [3.81, 9.864, 5.945], [10.4, 6.916, 9.397], [7.824, 0.82, 10.987], [3.014, 4.707, 20.268], [3.082, 1.678, 12.228], [7.202, 4.192, 7.356], [10.064, 4.243, 5.967], [7.485, 6.094, 11.838], [3.479, 5.559, 10.86], [5.148, 2.332, 8.708], [7.341, 6.294, 5.757], [0.371, 0.977, 8.572], [4.215, 2.583, 11.441], [2.27, 0.106, 10.25], [2.702, 7.331, 5.433], [9.688, 4.899, 7.418], [8.979, 2.593, 8.392], [5.714, 4.137, 5.34], [1.906, 5.406, 10.481], [3.875, 4.166, 11.633], [8.3, 4.965, 9.623], [9.943, 1.676, 7.44], [3.64, 6.829, 11.838], [5.21, 1.019, 7.721], [3.807, 9.582, 12.128], [10.003, 1.026, 23.852], [7.948, 1.443, 19.271], [4.659, 5.008, 18.174], [1.254, 3.419, 21.836], [3.006, 4.836, 22.318], [1.254, 2.174, 23.424], [8.26, 7.418, 23.427], [10.182, 6.038, 18.463], [6.506, 4.837, 22.317], [8.421, 3.423, 19.69], [6.655, 2.047, 15.026], [8.214, 8.554, 19.669], [10.287, 2.334, 19.37], [0.463, 8.792, 16.672], [7.402, 7.084, 18.592], [8.265, 8.668, 21.845], [9.947, 9.974, 20.207], [1.255, 5.947, 22.037], [10.006, 10.082, 22.33], [1.257, 8.668, 21.844], [1.403, 3.532, 19.721], [10.02, 4.737, 20.212], [10.01, 8.715, 23.807], [3.005, 8.717, 23.8], [8.255, 2.171, 23.422], [3.003, 3.469, 23.793], [2.983, 9.82, 20.174], [5.33, 1.092, 15.966], [10.004, 3.467, 23.798], [4.754, 0.698, 22.034], [6.958, 5.526, 16.128], [6.256, 0.659, 17.746], [9.962, 7.469, 19.847], [6.858, 3.079, 18.048], [6.615, 5.293, 18.056], [0.295, 6.576, 14.526], [4.757, 5.951, 22.029], [5.605, 1.748, 19.673], [6.503, 3.468, 23.788], [9.397, 1.603, 16.676], [3.003, 10.085, 22.327], [4.788, 10.397, 19.352], [3.01, 6.274, 23.846], [6.636, 4.528, 20.122], [8.257, 0.695, 22.038], [4.135, 9.552, 17.661], [8.722, 4.677, 18.042], [4.91, 7.501, 16.666], [3.005, 1.028, 23.849], [4.333, 2.448, 17.252], [1.253, 0.696, 22.039], [4.752, 3.424, 21.834], [6.505, 10.086, 22.326], [6.458, 9.601, 20.098], [6.507, 6.274, 23.845], [10.334, 10.266, 15.508], [8.261, 3.419, 21.836], [8.258, 5.948, 22.034], [9.674, 0.668, 18.442], [4.494, 3.483, 19.533], [4.754, 2.174, 23.418], [4.758, 7.421, 23.424], [10.006, 6.272, 23.85], [10.007, 4.834, 22.322], [8.839, 9.314, 17.862], [1.257, 7.419, 23.429], [9.85, 7.021, 16.449], [6.508, 8.716, 23.798], [2.889, 2.277, 19.445], [4.756, 8.673, 21.842], [6.503, 1.028, 23.847], [1.198, 8.89, 19.733], [2.962, 6.028, 16.751], [0.971, 10.166, 18.126], [6.662, 1.724, 18.604], [1.218, 4.866, 18.175], [8.264, 3.544, 15.557], [1.399, 7.558, 18.226], [7.338, 7.852, 15.963], [1.968, 5.552, 14.372], [5.444, 9.558, 15.669], [4.756, 8.85, 16.656], [10.32, 8.146, 13.365], [3.485, 1.756, 15.206], [2.506, 3.664, 16.208], [1.491, 3.341, 14.111], [7.922, 7.741, 13.837], [1.698, 7.834, 15.548], [9.986, 1.08, 15.505], [3.39, 2.645, 16.278], [10.163, 1.978, 14.514], [9.937, 4.784, 14.486]]}, "structure_after_r2SCAN": {"cell_angstrom": [10.5, 10.5, 29.0], "elements": "O O O Si O O Si O O Si Si Si O O Si Si O Si O Si O Si Si Si O O Si O Si O O O Si Si O O Si O O Si O O Si O O O O O O O O O O Si O Si Si O O Si O O O O O O O O Si O O O O O O O Hf Hf Hf Hf Hf Hf O Hf O Hf O O O O Hf O Hf O O O Hf O O Hf O O O O O O Hf Hf O O O O Hf Hf O O O O O O O O O O Hf O O O O O Hf Hf Hf Hf O Hf O Hf O O O O O Hf La O B O La O La O O B O O O La O O B B O O", "tags": "10010000100000111011110111110010001010000100001011110011000110000111010121122221211111121222112222112211111121212121211121222121221122221212122111111111111111111111", "positions_angstrom": [[1.237, 10.216, 12.574], [1.394, 6.51, 7.405], [8.62, 4.161, 5.148], [0.65, 6.395, 10.776], [8.257, 10.079, 8.687], [5.277, 7.773, 5.619], [3.845, 8.242, 6.187], [9.301, 0.424, 6.586], [4.947, 8.348, 10.133], [4.896, 7.31, 8.898], [1.675, 0.043, 8.773], [8.517, 4.153, 8.276], [9.757, 8.275, 7.319], [2.667, 0.768, 7.736], [8.44, 10.035, 10.336], [7.104, 2.342, 11.016], [5.75, 2.203, 11.92], [6.628, 7.547, 6.473], [4.385, 5.889, 9.534], [2.597, 0.146, 11.817], [4.063, 2.162, 9.892], [7.332, 7.84, 12.413], [4.367, 3.67, 6.19], [4.477, 8.203, 11.688], [10.008, 9.755, 10.675], [10.029, 5.454, 11.562], [8.444, 5.112, 11.188], [1.185, 7.773, 11.445], [2.022, 5.938, 6.022], [6.277, 7.185, 8.04], [5.74, 8.104, 12.655], [3.202, 4.806, 6.056], [3.911, 0.792, 6.726], [8.727, 9.536, 7.237], [6.542, 2.645, 9.502], [3.847, 7.892, 7.791], [0.284, 9.057, 11.938], [3.892, 2.138, 5.768], [4.679, 3.568, 7.78], [0.535, 7.675, 8.125], [0.061, 2.708, 6.316], [7.974, 3.603, 11.629], [7.195, 4.681, 5.818], [7.486, 8.92, 6.405], [1.434, 8.998, 8.369], [0.747, 5.16, 5.306], [7.664, 8.866, 11.169], [3.81, 9.864, 5.945], [10.447, 6.928, 9.431], [7.963, 0.975, 10.948], [1.866, 5.602, 20.274], [3.145, 1.625, 12.246], [7.202, 4.192, 7.356], [10.064, 4.243, 5.967], [7.563, 6.309, 11.819], [3.512, 5.538, 10.872], [5.148, 2.332, 8.708], [7.341, 6.294, 5.757], [0.371, 0.977, 8.572], [4.23, 2.551, 11.456], [2.274, 0.109, 10.245], [2.702, 7.331, 5.433], [9.688, 4.899, 7.418], [8.979, 2.593, 8.392], [5.714, 4.137, 5.34], [1.925, 5.426, 10.541], [3.941, 4.147, 11.592], [8.3, 5.034, 9.59], [9.943, 1.676, 7.44], [3.711, 6.784, 11.879], [5.21, 1.019, 7.721], [3.704, 9.527, 12.143], [8.846, 1.92, 23.866], [6.824, 2.306, 19.312], [3.522, 5.782, 18.156], [0.097, 4.313, 21.85], [1.85, 5.73, 22.332], [0.097, 3.067, 23.438], [7.103, 8.312, 23.441], [9.039, 6.908, 18.526], [5.349, 5.731, 22.331], [7.272, 4.29, 19.712], [5.501, 2.858, 15.063], [7.046, 9.42, 19.665], [9.143, 3.25, 19.297], [-0.731, 9.601, 16.732], [6.204, 7.992, 18.544], [7.108, 9.561, 21.859], [8.808, 10.873, 20.219], [0.099, 6.84, 22.051], [8.85, 10.976, 22.344], [0.1, 9.562, 21.858], [0.264, 4.411, 19.74], [8.873, 5.606, 20.239], [8.853, 9.608, 23.821], [1.848, 9.61, 23.814], [7.098, 3.065, 23.436], [1.847, 4.363, 23.806], [1.838, 10.709, 20.163], [4.22, 1.851, 16.002], [8.848, 4.361, 23.812], [3.598, 1.592, 22.047], [5.86, 6.324, 16.129], [5.162, 1.51, 17.779], [8.779, 8.356, 19.886], [5.761, 3.925, 18.055], [5.463, 6.175, 18.077], [-0.792, 7.293, 14.62], [3.6, 6.844, 22.043], [4.495, 2.622, 19.7], [5.346, 4.362, 23.802], [8.278, 2.279, 16.622], [1.846, 10.978, 22.34], [3.655, 11.279, 19.341], [1.853, 7.168, 23.86], [5.475, 5.421, 20.119], [7.1, 1.588, 22.052], [3.126, 10.326, 17.644], [7.554, 5.57, 18.09], [3.841, 8.253, 16.613], [1.848, 1.922, 23.862], [3.194, 3.135, 17.343], [0.096, 1.59, 22.053], [3.596, 4.318, 21.848], [5.348, 10.979, 22.34], [5.305, 10.489, 20.114], [5.35, 7.168, 23.859], [9.006, 10.868, 15.398], [7.104, 4.313, 21.85], [7.101, 6.841, 22.048], [8.538, 1.535, 18.474], [3.35, 4.337, 19.59], [3.597, 3.068, 23.432], [3.601, 8.314, 23.438], [8.849, 7.166, 23.864], [8.85, 5.728, 22.336], [7.721, 10.162, 17.884], [0.1, 8.313, 23.442], [8.68, 7.819, 16.569], [5.351, 9.61, 23.812], [1.741, 3.144, 19.519], [3.599, 9.566, 21.856], [5.346, 1.921, 23.86], [0.061, 9.781, 19.754], [1.83, 6.797, 16.78], [-0.181, 11.029, 18.099], [5.543, 2.584, 18.636], [0.068, 5.738, 18.196], [7.156, 4.295, 15.667], [0.248, 8.415, 18.296], [6.311, 8.534, 15.855], [0.932, 6.273, 14.524], [4.49, 10.312, 15.685], [3.756, 9.607, 16.655], [9.77, 8.383, 12.933], [2.368, 2.536, 15.255], [1.357, 4.376, 16.369], [0.38, 4.072, 14.25], [7.701, 7.884, 13.994], [0.489, 8.616, 15.595], [8.8, 1.722, 15.43], [2.257, 3.372, 16.378], [9.076, 2.606, 14.46], [8.96, 5.42, 14.687]]}, "run_times": ["melt and quench of 2 cells with the learned potential PET-MAD, 64 runs (164 atoms): 2,577 to 6,967 s each on 4 vCPUs (AMD EPYC, Intel Xeon).", "r²SCAN relaxation, 128 runs (164 atoms): 108 to 1,309 s each on 16 vCPUs (AMD EPYC, Intel Xeon).", "HSE06 single point, 4 runs (164 atoms): 462 to 639 s each on 16 vCPUs (AMD EPYC)."]}